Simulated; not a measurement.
{"formula": "La2Cu2AsO2Se", "space_group": "P4mm", "property": "orbital make-up of the electronic states", "method": {"name": "r²SCAN, with Löwdin's projections of the states", "program": "our DFT code", "known_error": "In our tests on 61 crystals, our DFT code and VASP agreed within 0.05 eV on a centre and 1 point on a share nine times in ten, but another choice of orbitals often changes a share by 10 to 60% of itself, and typically moves a centre by 0.1 eV, or by 0.3 for an early metal's d and 0.7 for a metal's p."}, "notes": ["Our DFT code projects the states on free atoms' orbitals, made orthogonal by Löwdin's method, and our own script averages over energy, so counts and shares are approximate.", "A shell's centre is the mean energy of the middle 80% of its filled states, over all its element's atoms, and its marks are the means around their 10% and 90% points. Its count includes its share of the bonds, so a formally empty shell has one too.", "What a shell has below the lowest energy that is counted, as in the 2s bands of N, O and F, is left out, so its count can be short.", "Energies are from the Fermi level, and states are counted down to −12 eV, or −17 for As 4s. A shell may have gaps between its marks, so its centre is a mean and needn't be a level. Weight in a distant band can pull a mark far out, and the centre too.", "Densities of states are of both spins, and are converged to about 5%, except beside narrow peaks and in dips. Those at the Fermi level are averaged over about 0.1 eV, so beside a steep edge they take in its tail.", "The rest of the states lies in shells that aren't named, such as most elements' outer s, or in no orbital, as between the atoms. Most metals' empty p shells aren't projected on, so their neighbours' counts and shares take in part of that weight.", "The d shell of La is wide enough to take in part of the neighbours' states, so its weight in the filled states and at the Fermi level can be too high.", "The f shell of La is empty in the free atom, so its count is mixed in from other states, and its weight in the filled states and at the Fermi level depends much on the projection.", "These states are calculated without spin–orbit coupling, which would split Se 4p."], "structure": {"cell": {"a": 4.019, "c": 9.055}, "sites": [["La", "1a", 0, 0, 0], ["La", "1b", 0.5, 0.5, 0.2762], ["Cu", "2c", 0.5, 0, 0.6302], ["As", "1a", 0, 0, 0.4798], ["O", "2c", 0.5, 0, 0.1371], ["Se", "1b", 0.5, 0.5, 0.806]], "relaxed_in": "r²SCAN", "starting_structure": "a calculated one from the Open Quantum Materials Database"}, "values": {"filled_shells": {"La 5d": {"electrons_per_atom": 1.3, "centre_eV": -3.89, "lower_mark_eV": -5.3, "upper_mark_eV": -1.7}, "La 4f": {"electrons_per_atom": 0.2, "centre_eV": -2.92, "lower_mark_eV": -4.2, "upper_mark_eV": -0.7}, "Cu 3d": {"electrons_per_atom": 9.7, "centre_eV": -2.59, "lower_mark_eV": -3.8, "upper_mark_eV": -1.2}, "As 4s": {"electrons_per_atom": 1.7, "centre_eV": -10.94, "lower_mark_eV": -11.3, "upper_mark_eV": -6.9}, "As 4p": {"electrons_per_atom": 4.0, "centre_eV": -2.7, "lower_mark_eV": -5.0, "upper_mark_eV": -0.4}, "O 2p": {"electrons_per_atom": 4.6, "centre_eV": -3.58, "lower_mark_eV": -4.4, "upper_mark_eV": -2.6}, "Se 4p": {"electrons_per_atom": 4.8, "centre_eV": -3.46, "lower_mark_eV": -5.2, "upper_mark_eV": -0.8}}, "states_at_the_fermi_level_per_eV_per_atom": 0.21, "mean_states_per_eV_per_atom_in_ranges_from_the_fermi_level": {"−1.5 to 0 eV": 0.51, "−0.3 to 0 eV": 0.25, "0 to 0.3 eV": 0.24, "0 to 1.5 eV": 0.083}, "shares_at_the_fermi_level_percent": {"As 4p": 43, "Cu 3d": 30, "Se 4p": 11, "La 5d": 5, "La 4f": 2, "O 2p": 2, "As 4s": 1, "the rest": 5}, "states_at_the_fermi_level_per_eV_per_atom_of_its_element": {"La 5d": 0.044, "La 4f": 0.019, "Cu 3d": 0.25, "As 4s": 0.015, "As 4p": 0.72, "O 2p": 0.018, "Se 4p": 0.18}}, "ground_state": {"method": "r²SCAN", "program": "our DFT code", "energy_above_hull_meV_per_atom": 51, "magnetic_order": "none"}, "notes_on_the_results": {"notes": ["Within 1.5 eV of the Fermi level the density of states, per eV and atom and averaged over about 0.1 eV, is highest (0.71) at −0.75 eV. It stays above half of that from −1.58 to −0.33 eV, which reaches beyond those 1.5 eV. Within 1.5 eV of the Fermi level it is lowest (0.000) at +1.30 eV."]}, "run_times": {"this_property": ["Our DFT code, r²SCAN single point with density of states (8 atoms, 324 k-points, 2,048-point k-mesh for the density of states): 24 s on 16 vCPUs (AMD EPYC)."]}}